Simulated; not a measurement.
{"formula": "Cr3Ga", "space_group": "Pm-3n", "property": "surface energy and work function", "of": {"face": "(1 0 0)", "termination": "half a plane of Cr, with Cr2Ga at 1.21 Å beneath it as cut"}, "method": {"name": "r²SCAN on a slab", "program": "dft", "known_error": "In our r²SCAN tests on four faces of Fe and Ni, work functions were 0.25 to 1.0 eV too low, and Fe's mean surface energy matched measurement; other magnets' are untested."}, "notes": ["The slab was started in the crystal's magnetic order, and no other was tried at the face.", "The surface stress is rough: in our test on one face of a metal, it went from 0.8 to 1.9 N/m with the mesh and the thickness.", "The moments are sizes, for each element's outermost atoms, however deep those lie. Each is within a sphere whose radius is about 0.4 of its atom's shortest bond, so a change in that bond at the face changes the value by that alone.", "The cut leaves half of one plane on each side, and a face that ends in a whole plane can have very different values.", "The cut breaks 38.1 Cr–Cr (2.44 to 3.13 Å) and 25.4 Cr–Ga (2.66 to 2.78 Å) bonds per nm², for the two new faces together.", "The slab is bare and stoichiometric. A learned potential (PET-OMat) chose its cut and starting positions, from which r²SCAN relaxed it. A reconstruction may have been missed, and no other thickness was tried.", "The remaining notes are on the crystal's structure and ground state.", "r²SCAN puts the magnetic metals Cr, Fe and Co too low in energy beside many of their compounds, so one that has been made can seem unstable, most of all where that element is among its competing phases.", "r²SCAN can give a metal moments that are too large, or that the real one lacks, and can choose the wrong order.", "r²SCAN's large moments on Cr made several metals' volumes over 5% too large in our tests."], "caution": "The crystal's structure or ground state is in some doubt; see the notes after the results.", "values": {"surface_energy_J_per_m2": 1.71, "work_function_eV": 4.25, "tensile_surface_stress_averaged_over_directions_N_per_m": 1.2, "outer_atoms_move_out_from_slab_middle_A": {"Cr": -0.04}, "moment_within_spheres_of_topmost_atoms_μB": {"Cr": 3.52}, "their_moment_within_spheres_in_the_crystal_μB": {"Cr": 2.96}}, "structure": {"cell": {"a": 4.859}, "sites": [["Cr", "6c", 0.25, 0, 0.5], ["Ga", "2a", 0, 0, 0]], "relaxed_in": "r²SCAN", "starting_structure": "a measured one from the Crystallography Open Database", "slab": {"atoms": 48, "thickness_A": 14.6, "surface_cell": {"a": 6.86, "b": 6.88, "gamma": 90.0}}}, "ground_state": {"method": "r²SCAN", "program": "dft", "energy_above_hull_meV_per_atom": 66, "magnetic_order": "antiferromagnetic"}, "notes_on_the_results": {"notes": ["The remaining notes are on the crystal's structure and ground state.", "Its volume ends 14% larger than in the measured structure from which it began, which is beyond the usual error.", "In its magnetic order, a distortion strains the crystal by up to 0.2% and shifts atoms by up to 0.09 Å, which is averaged out in the structure that is given."]}, "run_times": {"this_property": ["The learned potential PET-OMat, first guess at the structure, which DFT may not use (8 atoms): 9 s on 4 vCPUs (AMD EPYC).", "The learned potential PET-OMat, screening and relaxations of candidate slabs, 3 runs (at most 96 atoms): from 60 s (1 face) to 2.3 min (8 faces) on 16 vCPUs, summing to 5.0 min.", "r²SCAN relaxation in a fixed cell, 6 runs (spin-polarised, cell with vacuum): from 2.4 min (24 atoms, 48 k-points, 7 steps) to 9.8 min (64 atoms, 24 k-points, 11 steps) on 16 vCPUs (AMD EPYC), summing to 35 min.", "r²SCAN single point, 11 runs (spin-polarised): from 86 s (16 atoms, 896 k-points) to 6.1 min (64 atoms, 40 k-points, cell with vacuum) on 16 vCPUs (AMD EPYC), summing to 33 min.", "Together these used 20 vCPU-hours.", "These runs were for 6 cuts of its faces together."]}}